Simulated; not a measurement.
{"step": "Co(iPr-dad)2* → Co(iPr-dad)* + iPr-dad*", "covered_by": "iPr-dad*, 1 in the cell, or 0.6 a nm²", "abbreviations": {"iPr-dad": "1,4-diisopropyl-1,4-diazabutadiene, C8H16N2"}, "face": "CoSi(100)", "about": "Part of a network of reactions for the thermal atomic layer deposition of CoSi on itself. The slab was cut from the crystal at rev-vdW-DF2's lattice (a = 4.419 Å), and is 7.5 Å thick, with its lowest 50% of atoms held and Co and Si outermost. In rev-vdW-DF2 it had the lowest surface energy, by only 1 to 3%, of 29 endings of 6 low-index faces that aren't polar, each in its smallest cell, at chemical potentials midway between those of the film's equilibria with its two neighbouring solids. In rev-vdW-DF2's tests of this slab with Cl, CO and an adatom, a finer k-mesh than the energies' moved an energy of adsorption by up to 0.008 eV (0.5%), a wider cell (where the site was the same) by 0.005 eV (0.3%), and more held layers by 0.01 eV (0.7%), where the percentages are of those energies' mean size. The clean slab has no moment in rev-vdW-DF2, but r²SCAN+rVV10 has a magnetic state that is 20 meV an atom lower, which isn't used.", "method": "Plane-wave PAW DFT in our DFT code. rev-vdW-DF2 made the structures and vibrations, from starts that learned potentials proposed, and r²SCAN+rVV10, optB88-vdW and RPBE are single points on those structures. optB88-vdW is close kin to rev-vdW-DF2, so their agreement shows little. RPBE has no dispersion, so it binds large fragments too weakly, to the slab and to each other. A star marks what is adsorbed. Energies are electronic, with no zero-point energy unless they say so. PET-MAD ran with D3 dispersion. The slab is Co64Si64, with its lowest 64 atoms held, in a cell of 1.56 nm² by 27.5 Å, with a dipole correction. Its k-mesh is 2×2 shifted for structures and 2×2 shifted for energies, which are extrapolated from a Gaussian smearing of 0.2 eV. Each energy had a search for lower electronic states. rev-vdW-DF2's also tested for a magnet, and the other methods have spin only where it found one. In a bond or a structure the slab's atoms are marked (s) and the layer's (l), and z is from the slab's highest atom under the layer alone. Atoms count as bonded within 1.22 times the sum of their covalent radii plus 0.1 Å, and hollows of different stacking aren't told apart. Wavenumbers are with the slab held still, so by the reduced mass the stretch of a bond to one of its atoms is too low, by up to about half where that atom is much the lighter. The layer is held still too, so the stretch of a heavy atom's bond to one of its light atoms can be several times too low. The layer's copies are spectators, and whatever the equation names is added to them. Every structure has that same count, which stay whole on the slab but are arranged anew, and its energy is taken against the layer alone, as its own search arranged it, which needn't be the lowest way. What is added can squeeze the spectators into the rest of a small cell, which can cost more than on a wide face at this coverage. Only a metal atom that is added, bare or in a complex, may bond to spectators, and not if one of its ligands is their like. Any other bond to one counts as another species, and so as another step. Whether such a layer would form, or last at a process's temperature, isn't tested here. Each reactant and product is at its lowest found, in a cell of its own with the whole layer. But Co(iPr-dad)2* was sought by landing the free molecule, so a lower form may lie behind a barrier. A path may pass through such a form, and the values still count from the given one.", "the_layer_alone_in_rev-vdW-DF2": {"copies_by_their_bonds": {"C to 1 Co; C to 1 Co and 1 Si; N to 1 Co and 1 Si; N to 1 Si": 1}}, "search": "The learned potential PET-MAD began 32 scans, tried tops in 80 further arrangements of the spectators, and refined the lowest. DFT tried 1 of its lowest paths, and a lower one may exist. Moves between sites, of the spectators too, are taken to be faster than the step.", "known_errors": ["Against 15 barriers of small molecules on Ru, Rh, Ir and NiAl, derived from measurements (three are those of functionals that match molecular beams, one of them RPBE), the mean absolute error was 0.41 eV (46% of the mean size) in rev-vdW-DF2, 0.50 (55%) in r²SCAN+rVV10, 0.35 (39%) in optB88-vdW and 0.16 (18%) in RPBE. On average rev-vdW-DF2 put the 7 from the gas 0.56 eV (77%) too low, the 5 splittings on the surface 0.29 eV (31%) too low and the 3 recombinations 0.28 eV (22%) too high. In rev-vdW-DF2, 29 differences between them of over 0.2 eV (0.87 on average) were 58% off, and 86% had the right sign. So rev-vdW-DF2 missed our pass mark (0.2 eV and 25%, with differences under 50% off and 85% right in sign). RPBE met it. Trends between faces are barely tested. No measured case had a halogen, a precursor or a large ligand, or was on Mo or a silicide.", "In all 26 whole reactions that were checked against tabulated enthalpies (of metal halides, carbonyls and RuO₄), all four methods put the way from the gaseous precursor to the film too far uphill, by a mean 1.6 to 1.9 eV a molecule (47% to 57% of the mean size). Their spread doesn't show this error, and how it's shared among the steps is unknown.", "That check is of clean faces. Among spectators only two values were checked, water's binding among O on Ru and CO's barrier to burning among O on Rh (with 0.44 of a layer, against the measured 0.5), and the mean absolute error was 0.18 eV (20% of the mean size) in rev-vdW-DF2, 0.33 (37%) in r²SCAN+rVV10, 0.18 (21%) in optB88-vdW and 0.27 (30%) in RPBE. These are too few for a pass.", "A lower arrangement may exist. A fragment that is no step's reactant has seldom had such a start.", "Of 161 random states and tops on covered faces, a search twice as long from another seed found one lower by over 0.1 eV for 29 (18%), by 1.12 eV at most, and only a higher one for 25. It found one for 1 of the 2 that had none.", "In 14 random cases with no spin in the narrower cells, VASP's r²SCAN+rVV10 gave the saddles' heights over their two ends within 0.008 eV of this program's on average (1.0% of their mean size), and 0.04 eV at worst."], "outcome": "On the lowest proposed path DFT couldn't converge this step's saddle, so the barrier is only an estimate, which may be too high or too low. The top is no stationary point: DFT relaxed it with its reacting coordinates held where PET-MAD's path was highest, and with springs on any other bond within the adsorbate that was about to part. Its distances from the slab were held too, as a first relaxation slid away from that point or was otherwise unsound. ", "top_above_the_reactants_eV": {"clean": {"optB88-vdW": -0.3, "RPBE": 0.07}}, "top_above_the_free_molecule_eV": {"clean": {"rev-vdW-DF2": -2.51, "optB88-vdW": -2.59, "RPBE": 0.83}}, "in_rev-vdW-DF2": {"apart": {"Co(iPr-dad)2*": "C to 1 Co"}, "at_the_top": {"bonds_to_the_slab_Å": {"Co1–Si(s)": [2.24], "Co1–Co(s)": [2.37], "H25–Co(s)": [1.81], "C41–Co(s)": [2.08], "N43–Co(s)": [2.0]}, "own_bonds_Å": {"C2–C6": 1.52, "C6–C8": 1.53, "Co1–N12": 1.91, "C6–N12": 1.46, "N12–C13": 1.32, "C13–C15": 1.41, "Co1–N17": 1.91, "C15–N17": 1.33, "N17–C18": 1.47, "C18–C20": 1.53, "C18–C24": 1.52, "C24–H25": 1.14, "C28–C32": 1.53, "C32–C34": 1.52, "C32–N38": 1.47, "N38–C39": 1.28, "C39–C41": 1.46, "C41–N43": 1.37, "N43–C44": 1.49, "C44–C46": 1.52, "C44–C50": 1.53}, "bader_charge_e": -0.39, "bader_charges_e": {"Co1": 0.54, "C2": 0.02, "C6": 0.34, "C8": 0.02, "N12": -1.08, "C13": 0.5, "C15": 0.47, "N17": -1.05, "C18": 0.34, "C20": 0.02, "C24": -0.05, "C28": 0.01, "C32": 0.35, "C34": 0.0, "N38": -1.1, "C39": 0.65, "C41": 0.3, "N43": -0.99, "C44": 0.34, "C46": -0.0, "C50": 0.02}, "work_function_eV": {"the_layer_alone": 3.91, "with_it": 3.36}, "moment_of_the_cell_μB": {"the_layer_alone": 0.19, "with_it": 1.63}, "sum_of_the_atoms_moments_without_their_signs_μB": {"about": "Some moments are opposed, so a change in the cell's moment may be one of their order.", "the_layer_alone": 1.8, "with_it": 3.7}, "to_the_nearest_spectators_Å": ["H42–H(l) 1.88"]}}, "notes": ["Where a top lies below the reactants or the products, the barrier is only the rise to the higher of those.", "In RPBE the reactant lies above the free molecule at this structure, so barriers and rates from that state mean little there."], "doubts": ["The barrier to getting through the layer from the gas has no estimate here, and may be what limits this step.", "Some of these results are doubtful; see the notes after them."], "notes_on_the_results": {"doubts": ["Co(iPr-dad)2* has a moment, but r²SCAN+rVV10 would make the whole slab a magnet. So that method ran without spin, and its energy includes rev-vdW-DF2's change with spin, of -0.04 eV.", "Co(iPr-dad)2* on the clean face has a moment, but r²SCAN+rVV10 would make the whole slab a magnet. So that method ran without spin, and its energy includes rev-vdW-DF2's change with spin, of -0.00 eV.", "The top has a moment, but r²SCAN+rVV10 would make the whole slab a magnet. So that method ran without spin, and its energy includes rev-vdW-DF2's change with spin, of -0.18 eV.", "The layer alone has a moment, but r²SCAN+rVV10 would make the whole slab a magnet. So that method ran without spin, and its energy includes rev-vdW-DF2's change with spin, of -0.00 eV.", "The clean face's top has a moment, but r²SCAN+rVV10 would make the whole slab a magnet. So that method ran without spin, and its energy includes rev-vdW-DF2's change with spin, of -0.00 eV."]}, "run_times": ["a search for a fragment's layers with the learned potential PET-MAD (284 atoms): 8,229 s on 16 vCPUs (AMD EPYC).", "anneals by molecular dynamics, and relaxations with a learned potential, and not DFT (154 atoms): 117 s on one shared H100.", "relaxations with a learned potential, and not DFT (154 atoms): 3 s on one shared H100.", "rev-vdW-DF2 relaxation of a slab in our DFT code, 5 runs (154 atoms): 309 to 691 s each on 16 vCPUs (AMD EPYC).", "rev-vdW-DF2 single point on a slab in our DFT code, with a search for lower electronic states, 5 runs (154 to 207 atoms): 72 to 8,760 s each on 16 vCPUs (AMD EPYC, Intel Xeon).", "a search for a fragment's poses with the learned potential PET-MAD (181 atoms): 3,180 s on 16 vCPUs (Intel Xeon).", "a search for a step's saddles with the learned potential PET-MAD, 2 runs (181 to 207 atoms): 4,737 to 5,930 s each on 16 vCPUs (AMD EPYC).", "a search for a fragment's poses among spectators with the learned potential PET-MAD (207 atoms): 1,545 s on 16 vCPUs (Intel Xeon).", "rev-vdW-DF2 search for a saddle and its ends in our DFT code, with the learned potential PET-MAD choosing the steps (207 atoms): 21,450 s on 16 vCPUs (AMD EPYC).", "r²SCAN+rVV10 single point on a slab in our DFT code, with a search for lower electronic states, 2 runs (154 to 207 atoms): 284 to 627 s each on 16 vCPUs (AMD EPYC, Intel Xeon).", "optB88-vdW single point on a slab in our DFT code, with a search for lower electronic states, 2 runs (154 to 207 atoms): 1,302 to 1,693 s each on 16 vCPUs (Intel Xeon).", "RPBE single point on a slab in our DFT code, with a search for lower electronic states, 2 runs (154 to 207 atoms): 892 to 1,125 s each on 16 vCPUs (AMD EPYC, Intel Xeon).", "rev-vdW-DF2 relaxation of a held top in our DFT code, with the learned potential PET-MAD choosing the steps (207 atoms): 604 s on 16 vCPUs (Intel Xeon).", "rev-vdW-DF2 force constants of an adsorbate by finite differences in our DFT code, 9 runs (207 atoms): 1,819 to 9,702 s each on 16 vCPUs (AMD EPYC, Intel Xeon)."]}